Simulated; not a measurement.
{"material": "amorphous B₆₉H₂₅Si₆ at 1.876 g/cm³", "family": "covalent amorphous films", "design": {"base": "B", "second": "H", "second_percent": 25, "third": "Si", "third_percent": 6, "fourth": null, "fourth_percent": 0, "packing": 87}, "nominal_atomic_percent": {"B": 69.0, "H": 25.0, "Si": 6.0}, "method": "One cell of this glass, which learned potentials quenched from the melt and DFT then relaxed. One cell's values scatter about the glass's. Springs hindered gas molecules from forming while it was hot, and where there is Si they also hinder any O from bonding to C or H. The density is an input. So fast a quench leaves far more dangling bonds than a real film has, and the composition may really crystallise or unmix. VASP then calculated the cells in r²SCAN+rVV10 at one k-point, without spin. A cell counts as relaxed if no force is over 0.15 eV/Å. A learned potential proposes how the ions follow a strain or a field, and directions in which it slides are pinned. That can leave one cell's modulus a fifth too high. The moduli are Voigt's averages, an upper bound. Neighbours are counted within 0.4 Å of the sum of their covalent radii but not across four-membered rings, and their means are over the atoms other than hydrogen. The mean bond length averages each kind of bond's median, and leaves out bonds to hydrogen. The formation energy is from the elements' crystals and molecules, whose runs had their own cutoff and k-meshes, with no correction. The electrons' responses are plain r²SCAN's. The spectrum is of independent electrons on a finer mesh, with the empty bands raised by HSE06's shift. The index is at 633 nm, from ε∞ in a finite field, with that spectrum's dispersion. A defect's absorption can pull a cell's index below √ε∞.", "check_against_measurements": {"summary": "Against measurements on deposited films, at their measured densities, this method's mean error, and its root-mean-square error in a change, were: Young's modulus 15% high and 31% (9 cases, and 4 with no value); index 31% high and 76% (10 cases, and 7 with no value); dielectric constant κ 4% low and 23% (13 cases, and 1 with no value). Over amorphous materials of all sorts, they were 1% high and 2% for 50 bond lengths, and 1% high and 13% for 53 coordination numbers. The index did no better than predicting no change. No formation energy or thermal conductivity was compared.", "properties": {"Young's modulus": {"bar": "missed, with an error in a change of 31%, against a bar of 22% and 143% for predicting no change", "least_change_taken_as_resolved": "37%"}, "dielectric constant κ": {"bar": "missed, with an error in a change of 23%, against a bar of 15% and 40% for predicting no change", "least_change_taken_as_resolved": "27%"}, "mean bond length": {"bar": "missed, with an error in a change of 2.7% among films, against a bar of 2% and 22% for predicting no change", "least_change_taken_as_resolved": "4%"}, "mean coordination number": {"bar": "missed, with an error in a change of 13% (15% among films), against a bar of 10% and 69% for predicting no change", "least_change_taken_as_resolved": "17%"}}, "failed": {"refractive index": "an error in a change of 76%, against a bar of 3.5% and 18% for predicting no change"}}, "atoms_in_the_cell": {"B": 84, "H": 30, "Si": 8}, "density_g_per_cm3": 1.876, "youngs_modulus_gpa": 140.202, "mean_coordination": 5.717, "mean_bond_length_angstrom": 1.824, "formation_energy_ev_per_atom": 0.131, "pressure_gpa": -0.691, "static_dielectric_constant": 10.19, "refractive_index": 3.023, "bulk_modulus_gpa": 80.331, "shear_modulus_gpa": 57.977, "electronic_dielectric_constant": 8.664, "hse06_gap_between_levels_at_gamma_ev": 1.037, "failures": [], "structure_from_the_learned_potential": {"cubic_cell_side_angstrom": 10.097, "positions_angstrom": {"B": [[0.844, 8.09, 9.245], [2.987, 3.931, 2.337], [5.191, 5.803, 1.867], [4.244, 1.545, 7.295], [2.705, 6.223, 0.43], [8.392, 0.983, 1.155], [4.484, 4.303, 1.335], [8.956, 5.936, 8.384], [3.525, 0.476, 8.638], [2.5, 7.978, 9.751], [3.774, 9.159, 7.426], [1.736, 0.813, 8.09], [7.274, 5.68, 9.298], [8.748, 0.281, 4.064], [9.548, 1.178, 9.994], [1.344, 2.726, 8.57], [1.622, 4.686, 1.282], [8.401, 5.591, 6.773], [1.236, 6.194, 2.014], [7.428, 8.541, 9.974], [7.317, 2.277, 2.403], [8.979, 1.401, 2.718], [2.267, 3.691, 7.458], [5.506, 5.379, 6.214], [4.376, 5.632, 0.301], [2.44, 1.565, 9.54], [3.88, 8.827, 9.088], [4.144, 7.034, 1.309], [2.559, 7.365, 1.854], [4.953, 7.551, 8.114], [8.178, 6.642, 5.114], [1.611, 4.864, 3.04], [8.142, 4.414, 8.261], [0.67, 8.857, 6.267], [2.459, 1.014, 6.465], [9.453, 9.821, 7.123], [1.215, 1.06, 0.525], [6.253, 1.839, 3.938], [5.145, 4.484, 7.663], [6.491, 7.873, 7.349], [7.715, 6.876, 7.861], [8.841, 5.92, 3.669], [3.161, 2.607, 6.329], [5.654, 0.213, 3.59], [2.073, 6.567, 3.569], [4.49, 4.742, 2.991], [0.126, 3.934, 0.833], [9.894, 0.113, 5.401], [2.863, 3.315, 9.149], [6.477, 4.201, 8.718], [7.985, 1.891, 4.029], [6.437, 7.304, 9.056], [7.355, 9.665, 1.203], [3.07, 5.199, 3.845], [0.786, 9.3, 8.021], [9.701, 6.824, 2.426], [4.379, 6.025, 7.398], [1.642, 10.022, 5.322], [5.832, 9.99, 1.888], [3.053, 4.433, 0.348], [0.098, 6.421, 9.361], [7.13, 9.342, 3.131], [1.359, 2.2, 6.94], [9.699, 1.435, 6.641], [7.078, 0.457, 4.584], [3.965, 3.255, 7.734], [6.668, 1.246, 1.062], [5.306, 7.111, 6.364], [10.032, 0.702, 8.444], [9.858, 8.541, 2.247], [0.049, 5.667, 0.855], [4.099, 2.044, 9.019], [6.918, 6.407, 6.331], [0.878, 1.512, 5.408], [1.754, 6.623, 9.077], [2.184, 9.457, 6.939], [5.298, 5.768, 9.007], [6.852, 4.36, 6.939], [9.564, 5.649, 5.405], [10.052, 2.243, 1.119], [4.018, 6.551, 3.063], [1.136, 7.753, 2.802], [5.556, 1.489, 2.392], [8.749, 9.789, 2.391]], "H": [[4.838, 7.686, 5.455], [7.54, 5.723, 0.36], [6.349, 6.039, 1.955], [5.218, 4.148, 3.688], [9.849, 4.493, 5.427], [0.046, 1.922, 2.568], [7.039, 8.184, 3.349], [2.215, 9.679, 4.334], [8.424, 7.802, 5.198], [0.944, 2.304, 4.531], [7.021, 3.474, 6.166], [8.387, 2.785, 4.685], [4.537, 7.345, 3.765], [6.92, 0.122, 5.713], [3.436, 2.878, 5.214], [5.697, 2.623, 4.62], [7.412, 3.424, 2.102], [9.278, 4.721, 1.362], [5.339, 3.436, 1.086], [4.522, 2.001, 2.182], [4.612, 9.407, 6.638], [0.735, 4.275, 3.56], [8.581, 4.792, 3.393], [5.3, 1.3, 6.809], [8.8, 2.209, 6.648], [5.232, 4.925, 5.174], [3.174, 4.859, 4.967], [4.723, 9.829, 4.154], [7.604, 6.357, 3.951], [2.815, 2.78, 2.575]], "Si": [[5.084, 8.674, 0.599], [9.185, 7.729, 0.452], [0.983, 6.895, 5.735], [1.242, 9.156, 0.994], [2.369, 5.748, 7.331], [9.58, 3.187, 9.171], [7.822, 9.071, 8.049], [5.85, 2.546, 9.827]]}}, "structure_relaxed_by_dft": {"cubic_cell_side_angstrom": 10.097, "positions_angstrom": {"B": [[0.781, 8.104, 9.351], [3.007, 3.93, 2.391], [5.222, 5.78, 1.806], [4.157, 1.544, 7.255], [2.704, 6.188, 0.407], [8.557, 1.093, 1.146], [4.513, 4.289, 1.311], [8.895, 6.032, 8.337], [3.44, 0.443, 8.574], [2.476, 7.949, 9.803], [3.702, 9.025, 7.473], [1.632, 0.803, 8.226], [7.223, 5.67, 9.282], [8.811, 0.273, 4.019], [9.171, 1.389, 9.684], [1.25, 2.707, 8.678], [1.609, 4.667, 1.314], [8.321, 5.676, 6.686], [1.239, 6.168, 2.046], [7.385, 8.558, 9.985], [7.356, 2.339, 2.397], [9.068, 1.459, 2.708], [2.196, 3.698, 7.534], [5.466, 5.39, 6.193], [4.401, 5.612, 0.271], [2.448, 1.546, 9.63], [3.869, 8.794, 9.139], [4.207, 7.064, 1.291], [2.613, 7.37, 1.79], [4.929, 7.561, 8.104], [8.131, 6.655, 5.087], [1.657, 4.892, 3.085], [8.117, 4.5, 8.159], [0.647, 8.818, 6.304], [2.466, 0.968, 6.656], [9.403, 9.751, 7.072], [1.482, 1.093, 0.844], [6.318, 1.872, 3.922], [5.102, 4.467, 7.618], [6.397, 7.942, 7.291], [7.704, 6.98, 7.705], [8.796, 5.906, 3.644], [3.028, 2.611, 6.37], [5.763, 0.235, 3.543], [2.19, 6.557, 3.484], [4.566, 4.712, 2.978], [0.085, 3.85, 0.881], [9.927, 0.082, 5.379], [2.835, 3.282, 9.187], [6.467, 4.182, 8.668], [8.05, 1.932, 4.016], [6.482, 7.32, 9.032], [7.487, 9.743, 1.166], [3.176, 5.164, 3.824], [0.698, 9.294, 8.097], [9.695, 6.838, 2.447], [4.342, 6.031, 7.397], [1.679, 9.972, 5.42], [5.93, 10.051, 1.819], [3.031, 4.416, 0.37], [0.01, 6.454, 9.404], [7.226, 9.383, 3.083], [1.272, 2.136, 7.061], [9.659, 1.391, 6.617], [7.165, 0.486, 4.557], [3.912, 3.243, 7.75], [6.765, 1.325, 1.025], [5.233, 7.101, 6.333], [9.884, 0.644, 8.364], [9.9, 8.536, 2.195], [0.062, 5.542, 0.852], [4.091, 2.003, 8.992], [6.853, 6.444, 6.3], [0.898, 1.483, 5.478], [1.686, 6.602, 9.088], [2.136, 9.356, 7.028], [5.315, 5.752, 8.971], [6.812, 4.347, 6.885], [9.549, 5.682, 5.37], [0.139, 2.11, 1.388], [4.072, 6.548, 3.038], [1.158, 7.716, 2.816], [5.634, 1.535, 2.383], [8.831, 9.802, 2.351]], "H": [[4.738, 7.686, 5.442], [7.56, 5.631, 0.325], [6.386, 5.999, 1.89], [5.36, 4.152, 3.635], [9.76, 4.502, 5.389], [0.164, 2.002, 2.759], [7.126, 8.219, 3.285], [2.324, 9.639, 4.473], [8.39, 7.82, 5.141], [1.022, 2.271, 4.602], [6.986, 3.44, 6.14], [8.493, 2.802, 4.682], [4.612, 7.35, 3.716], [7.006, 0.161, 5.691], [3.216, 2.875, 5.233], [5.735, 2.599, 4.651], [7.468, 3.484, 2.085], [9.293, 4.732, 1.44], [5.365, 3.442, 1.005], [4.59, 2.006, 2.128], [4.498, 9.335, 6.661], [0.777, 4.34, 3.644], [8.5, 4.793, 3.332], [5.185, 1.256, 6.732], [8.755, 2.155, 6.565], [5.201, 4.943, 5.151], [3.247, 4.938, 4.98], [4.809, 9.833, 4.056], [7.538, 6.326, 3.965], [2.842, 2.771, 2.631]], "Si": [[5.183, 8.691, 0.569], [9.076, 7.691, 0.48], [0.933, 6.863, 5.85], [1.446, 9.134, 1.14], [2.334, 5.75, 7.373], [9.444, 3.292, 9.185], [7.689, 9.155, 7.986], [5.873, 2.512, 9.761]]}}, "run_times": ["melt and quenches on learned NEPs in LAMMPS, and an anneal on PET-MAD-S 1.6, 6 runs (119 to 122 atoms): 7,757 to 9,946 s each on 4 vCPUs (AMD EPYC).", "r²SCAN+rVV10 relaxation in VASP, 6 runs (119 to 122 atoms): 357 to 863 s each on 16 vCPUs (AMD EPYC, Intel Xeon).", "r²SCAN response to a field in VASP, 3 runs (119 to 122 atoms): 825 to 1,260 s each on 16 vCPUs (AMD EPYC).", "r²SCAN+rVV10 force constants in VASP, 2 runs (119 to 122 atoms): 350 to 499 s each on 16 vCPUs (AMD EPYC, Intel Xeon).", "r²SCAN+rVV10 elastic constants in VASP, 4 runs (119 to 122 atoms): 706 to 1,082 s each on 16 vCPUs (AMD EPYC, Intel Xeon).", "HSE06 levels in VASP, 4 runs (119 to 122 atoms): 48 to 148 s each on 16 vCPUs (AMD EPYC, Intel Xeon).", "r²SCAN optical spectrum in VASP, 4 runs (119 to 122 atoms): 239 to 310 s each on 16 vCPUs (AMD EPYC).", "r²SCAN+rVV10 force constants in VASP, with no result: 254 s on 16 vCPUs (Intel Xeon).", "r²SCAN+rVV10 elastic constants in VASP, with no result, 2 runs: 479 to 791 s each on 16 vCPUs (AMD EPYC).", "r²SCAN response to a field in VASP, with no result: 54 s on 16 vCPUs (Intel Xeon)."]}